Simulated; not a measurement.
{"formula": "LiAm2O3", "space_group": "Immm", "property": "orbital make-up of the electronic states", "method": {"name": "r²SCAN, with Löwdin's projections of the states", "program": "our DFT code", "known_error": "In our tests on 61 crystals, our DFT code and VASP agreed within 0.05 eV on a centre and 1 point on a share nine times in ten, but another choice of orbitals often changes a share by 10 to 60% of itself, and typically moves a centre by 0.1 eV, or by 0.3 for an early metal's d and 0.7 for a metal's p."}, "notes": ["Our DFT code projects the states on free atoms' orbitals, made orthogonal by Löwdin's method, and our own script averages over energy, so counts and shares are approximate.", "A shell's centre is the mean energy of the middle 80% of its filled states, over all its element's atoms, and its marks are the means around their 10% and 90% points. Its count includes its share of the bonds, so a formally empty shell has one too.", "What a shell has below the lowest energy that is counted, as in the 2s bands of N, O and F, is left out, so its count can be short.", "Energies are from the Fermi level, and states are counted down to −12 eV. A shell may have gaps between its marks, so its centre is a mean and needn't be a level. Weight in a distant band can pull a mark far out, and the centre too.", "In reality the 5f states of Am are much changed by spin–orbit coupling and by correlation, which are left out, so their figures are only a rough guide.", "Densities of states are of both spins, and are converged to about 5%, except beside narrow peaks and in dips. Those at the Fermi level are averaged over about 0.1 eV, so beside a steep edge they take in its tail.", "The rest of the states lies in shells that aren't named, such as most elements' outer s, or in no orbital, as between the atoms. Most metals' empty p shells aren't projected on, so their neighbours' counts and shares take in part of that weight.", "The d shell of Am is wide enough to take in part of the neighbours' states, so its weight in the filled states and at the Fermi level can be too high.", "The remaining notes are on the crystal's structure and ground state.", "Nearly all the compounds of Am from which the hull is built are copies of like elements' compounds, so a missing competing phase is likelier than usual.", "A partly filled 5f shell has several states in r²SCAN, and a calculation can end in one that is up to 0.1 eV per atom above the lowest, with another gap and another ranking of the magnetic orders. In our tests, r²SCAN's volumes for metals with moments on americium ran from 4 to 15% too large. In our tests against measurement, r²SCAN bound trivalent americium too weakly, by about 0.8 eV for each Am atom, and tetravalent by 0.4. So it can make americium divalent where it really isn't.", "The ground state's moments on americium are the spins alone, without the orbital moments that spin–orbit coupling brings. In trivalent americium, the usual kind, the orbital moment cancels the spin, so americium may really have no moment.", "DFT can miss strong correlation in the 5f bands of americium, so the real states at the Fermi level may be quite different.", "Without a U, r²SCAN can turn an insulating oxide or halide with moments into a metal.", "r²SCAN can give a metal moments that are too large, or that the real one lacks, and can choose the wrong order."], "caution": "The crystal's structure or ground state is in some doubt; see the notes after the results.", "structure": {"cell": {"a": 3.337, "b": 3.736, "c": 12.889}, "sites": [["Li", "2a", 0, 0, 0], ["Am", "4i", 0, 0, 0.356], ["O", "2d", 0.5, 0, 0.5], ["O", "4i", 0, 0, 0.1689]], "relaxed_in": "r²SCAN", "starting_structure": "a guess, made by putting other elements into another crystal's structure, with its cell estimated from like compounds, by learned potentials and a fit to DFT's volumes"}, "values": {"filled_shells": {"Am 6d": {"electrons_per_atom": 1.2, "centre_eV": -4.65, "lower_mark_eV": -6.0, "upper_mark_eV": -1.2}, "Am 5f": {"electrons_per_atom": 6.5, "centre_eV": -0.83, "lower_mark_eV": -2.0, "upper_mark_eV": -0.3}, "O 2p": {"electrons_per_atom": 4.8, "centre_eV": -4.6, "lower_mark_eV": -5.8, "upper_mark_eV": -3.6}}, "states_at_the_fermi_level_per_eV_per_atom": 0.67, "mean_states_per_eV_per_atom_in_ranges_from_the_fermi_level": {"−1.5 to 0 eV": 1.45, "−0.3 to 0 eV": 0.71, "0 to 0.3 eV": 0.5, "0 to 1.5 eV": 0.23}, "shares_at_the_fermi_level_percent": {"Am 5f": 85, "O 2p": 10, "Am 6d": 3, "the rest": 2}, "states_at_the_fermi_level_per_eV_per_atom_of_its_element": {"Am 6d": 0.07, "Am 5f": 1.71, "O 2p": 0.13}}, "ground_state": {"method": "r²SCAN", "program": "our DFT code", "energy_above_hull_meV_per_atom": 4, "magnetic_order": "ferromagnetic", "kind_of_order_is_decided_in_this_method": false}, "notes_on_the_results": {"notes": ["Within 1.5 eV of the Fermi level the density of states, per eV and atom and averaged over about 0.1 eV, is highest (2.60) at −1.05 eV. It stays above half of that from −1.23 to −0.43 eV. Unaveraged, it is under 0.002, as in a gap or a very light band, from about −3.08 to −1.48 eV.", "The remaining notes are on the crystal's structure and ground state.", "The magnetic order is undecided, since the lowest states are too close to rank with confidence.", "Spin–orbit coupling takes the ground state's density of states at the Fermi level from 0.67 to 0.84 per eV per atom. So large a change may come from a sharp peak, and is then unreliable."]}, "run_times": {"this_property": ["Our DFT code, r²SCAN single point with density of states (6 atoms, 11×11×11 k-mesh, 20×20×20 k-mesh for the density of states, spin-polarised): 61 s on 16 vCPUs (Intel Xeon)."]}}